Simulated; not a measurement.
{"formula": "Mg2SnO4", "space_group": "P4_122", "property": "surface energy and band edges", "of": {"face": "(1 1 0)", "termination": "half a plane of Mg, with MgO2 at 1.00 Å beneath it as cut"}, "method": {"name": "r²SCAN on a slab, with HSE06 for the band edges that are marked so", "program": "dft", "known_error": "In our tests on ten faces, ionisation energies were on average 0.4 eV off in HSE06 and 0.8 in r²SCAN, and up to 1.1 and 1.7 too low (MgO), and seven faces' affinities 0.3 and 0.4 eV off on average, and up to 0.9 and 1.2; the surface energy is untested."}, "notes": ["The band edges are the crystal's own, and leave out the face's states in the gap.", "The cut leaves half of one plane on each side, and a face that ends in a whole plane can have very different values.", "The cut breaks 10.7 Mg–O (1.98 to 2.05 Å) and 5.4 Sn–O (2.11 Å) bonds per nm², for the two new faces together.", "The slab is bare and stoichiometric. A learned potential (PET-OMat) chose its cut and starting positions, from which r²SCAN relaxed it, with its middle held. A reconstruction may have been missed.", "The values leave out spin–orbit coupling.", "The remaining notes are on the crystal's structure and ground state.", "The gap in r²SCAN is typically 20 to 30% too narrow, by our tests."], "caution": "Some of these results are doubtful; see the notes after them.", "values": {"surface_energy_J_per_m2": 1.38, "ionisation_energy_eV": 6.62, "electron_affinity_eV": 2.85, "ionisation_energy_hse06_eV": 7.33, "electron_affinity_hse06_eV": 2.58, "gap_at_face_eV": 3.17, "filled_surface_states_above_valence_top_eV": 0.6, "tensile_surface_stress_averaged_over_directions_N_per_m": 0.5, "outer_atoms_move_out_from_slab_middle_A": {"Mg": -0.9}}, "structure": {"cell": {"a": 6.113, "c": 8.635}, "sites": [["Mg", "4a", 0, 0.2326, 0], ["Mg", "4c", 0.251, 0.251, 0.375], ["Sn", "4b", 0.5, 0.2343, 0], ["O", "8d", 0.0132, 0.2532, 0.7578], ["O", "8d", 0.2552, 0.4782, 0.9905]], "relaxed_in": "r²SCAN", "starting_structure": "a calculated one from the Alexandria database", "slab": {"atoms": 140, "thickness_A": 21.6, "surface_cell": {"a": 8.63, "b": 8.65, "gamma": 90.0}}}, "ground_state": {"method": "r²SCAN", "program": "dft", "energy_above_hull_meV_per_atom": 0, "magnetic_order": "none"}, "notes_on_the_results": {"notes": ["Relaxing forms new Mg–O bonds of 2.11 Å in place of severed ones.", "It moves Mg atoms by up to 1.4 Å, so the values are of a face that has rearranged, and may no longer end as it was cut."]}, "run_times": {"this_property": ["The learned potential PET-OMat, first guess at the structure, which DFT may not use (28 atoms): 12 s on 4 vCPUs (AMD EPYC).", "The learned potential PET-OMat, screening and relaxations of candidate slabs, 4 runs: from 2.4 min (at most 128 atoms, 1 face) to 11 min (at most 128 atoms, 11 faces) on 16 vCPUs (AMD EPYC), summing to 19 min.", "r²SCAN relaxation in a fixed cell, 8 runs (cell with vacuum): from 25 s (56 atoms, 6 k-points, 5 steps) to 80 s (168 atoms, 4 k-points, 4 steps) on 16 vCPUs (AMD EPYC), summing to 5.8 min.", "r²SCAN single point, 10 runs (cell with vacuum): from 18 s (84 atoms, 4 k-points) to 1.8 min (168 atoms, 9 k-points) on 16 vCPUs (AMD EPYC), summing to 6.9 min.", "r²SCAN single point, 5 runs: from 15 s (28 atoms, 48 k-points) to 29 s (56 atoms, 4 k-points, cell with vacuum) on 4 vCPUs (AMD EPYC), summing to 1.8 min.", "r²SCAN single point with band energies, 4 runs (bands at 16 k-points, cell with vacuum): from 73 s (84 atoms, 12 k-points) to 3.8 min (168 atoms, 9 k-points) on 16 vCPUs (AMD EPYC), summing to 9.1 min.", "r²SCAN single point with band energies, 2 runs (28 atoms, bands at 1 k-point): 12 s (3×3×3 k-mesh) and 13 s (32 k-points) on 4 vCPUs (AMD EPYC).", "HSE06 single point with band energies (28 atoms, 3×3×3 k-mesh, bands at 1 k-point): 31 s on 16 vCPUs (AMD EPYC).", "HSE06 single point, 4 runs (4 k-points, cell with vacuum): from 47 s (56 atoms) to 3.1 min (112 atoms) on 16 vCPUs (AMD EPYC), summing to 7.0 min.", "Together these used 13 vCPU-hours.", "These runs were for 4 cuts of its faces together."]}}